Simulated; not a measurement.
{"material": "amorphous Ta₆₁Ti₃₉ oxide", "nominal_atomic_percent": {"O": 69.74, "Ta": 18.46, "Ti": 11.8}, "how_its_cells_were_made": "The learned potential PET-MAD-S 1.6 cooled 6 melts of about 98 atoms (starting temperature 3900 to 4400 K) at 86 to 97 K/ps, with its pressure corrected to DFT's, to 45% of their starting temperature, and then to 300 K in a few ps. VASP, in r²SCAN+rVV10 without spin, then relaxed each glass's atoms and volume at 0 K. Springs kept the hot anions from pairing. So fast a quench leaves more disorder than a real glass has, and the composition may really crystallise or unmix.", "cell": "Number 4 of 6. One cell's values scatter about the glass's.", "atoms_in_the_cell": {"O": 67, "Ta": 18, "Ti": 11}, "structure": {"method": "A learned potential's quench, last relaxed in r²SCAN+rVV10 by our DFT code.", "cubic_cell_side_angstrom": 10.754, "positions_angstrom": {"O": [[5.81, 1.64, 1.84], [5.2, 6.77, 8.53], [4.49, 10.08, 0.22], [10.05, 2.75, 0.09], [1.72, 4.02, 7.51], [7.94, 7.73, 8.39], [1.27, 6.46, 6.3], [7.98, 3.2, 4.55], [8.26, 1.23, 2.95], [9.54, 8.31, 2.56], [1.33, 2.07, 9.46], [8.04, 9.29, 4.38], [0.15, 5.65, 1.25], [2.35, 10.06, 4.82], [0.47, 4.96, 9.5], [3.14, 2.5, 5.84], [2.42, 7.48, 8.61], [6.71, 9.08, 10.11], [9.42, 9.49, 6.8], [7.52, 6.46, 3.47], [4.09, 5.01, 6.73], [6.63, 4.21, 2.78], [3.55, 2.5, 0.15], [4.85, 5.74, 4.44], [5.95, 1.2, 9.66], [9.91, 3.32, 2.82], [1.99, 4.48, 4.67], [1.03, 1.2, 1.64], [0.08, 8.02, 4.73], [9.01, 7.04, 6.02], [9.62, 7.89, 0.18], [10.32, 10.75, 3.57], [10.33, 10.64, 9.23], [10.29, 3.21, 5.55], [9.2, 4.35, 7.42], [1.28, 9.24, 2.28], [4.58, 5.35, 1.36], [8.99, 1.84, 8.1], [1.85, 10.38, 10.38], [9.0, 1.11, 5.75], [3.66, 7.78, 6.14], [1.63, 6.77, 2.98], [6.53, 6.88, 0.61], [6.86, 5.6, 6.75], [8.42, 4.94, 1.29], [5.13, 7.84, 2.61], [1.07, 1.75, 4.27], [0.9, 1.24, 6.93], [4.19, 7.67, 0.0], [4.05, 2.51, 8.26], [10.49, 6.86, 8.1], [1.3, 9.35, 7.18], [5.82, 4.34, 9.69], [4.8, 10.25, 5.94], [3.37, 0.56, 2.48], [6.83, 10.34, 7.61], [6.23, 8.08, 5.89], [6.44, 0.74, 4.67], [7.0, 9.61, 1.84], [4.87, 3.01, 4.15], [1.57, 7.77, 0.19], [3.95, 9.72, 8.4], [8.57, 5.65, 9.64], [3.08, 5.09, 9.58], [9.56, 10.72, 0.87], [9.9, 5.78, 3.93], [6.7, 2.83, 7.16]], "Ta": [[10.07, 0.41, 7.49], [8.74, 10.19, 2.41], [8.02, 7.49, 10.24], [6.41, 2.23, 3.54], [2.81, 8.86, 9.96], [3.16, 9.5, 6.42], [10.74, 8.12, 6.6], [6.67, 9.91, 5.78], [0.29, 1.01, 10.72], [1.63, 0.04, 3.17], [5.66, 6.02, 2.82], [5.19, 6.56, 6.68], [9.88, 1.89, 4.12], [9.92, 4.62, 0.08], [8.49, 6.06, 7.57], [4.71, 5.78, 10.26], [1.49, 5.83, 8.18], [8.55, 4.61, 3.12]], "Ti": [[5.73, 10.26, 9.1], [5.63, 8.68, 1.06], [8.9, 7.65, 4.16], [5.76, 2.78, 8.69], [0.51, 7.56, 1.58], [0.96, 6.05, 4.38], [2.73, 3.11, 9.35], [1.35, 2.78, 6.04], [8.5, 2.83, 6.65], [3.72, 4.04, 5.18], [4.28, 1.09, 1.04]]}}, "density": {"method": "The volume that VASP's r²SCAN+rVV10 gave after the learned potential's quench.", "known_error": "It was 4% from the measured density (root mean square) in 45 oxide glasses and dense films.", "g_per_cm3": 6.48}, "thermal_conductivity": {"method": "Calculated by the harmonic theory of Allen and Feldman, in r²SCAN+rVV10 without spin, by our plane-wave PAW DFT code. That relaxed the cell's atoms again at its volume, to 0.003 eV/Å, and found its force constants by perturbation theory, at 500 eV and Γ. They were interpolated to 4×4×4 wavevectors, with the long-ranged forces of the Born charges. A mode's diffusivity sums its couplings to the others by the heat flux, and we gave that sum's delta function a Gaussian's standard deviation of 1.2 meV, which is four spacings of the lower half of the modes. The modes have Bose–Einstein statistics, and the structure is frozen at every temperature. Anharmonicity, the long free paths of sound waves, any electrons' heat and a film's interfaces are left out.", "known_error": "It usually reads low, and it failed its check on films. For about 55 bulk oxide glasses at room temperature, it gave a median 0.8 of the measured value, and 0.65 to 1.1 for eight in ten. About a quarter of those were measured as diffusivities, which we multiplied by our own heat capacities. For 19 oxide and nitride films the median was 0.8 too, but that range was 0.5 to 1.6, and it predicted the changes between one laboratory's films no better than assuming none. In–Zn and In–Ga–Zn oxides read 0.45 to 0.75, and no oxide of Hf or Zr could be checked. Other temperatures are nearly unchecked, and the cold values can be much lower still, as Si₃N₄'s was at 100 K.", "cautions": ["Some of these results are doubtful; see the notes after them."], "at_300_k_w_per_m_k": 0.747, "along_x_y_and_z_at_300_k_w_per_m_k": [0.707, 0.766, 0.767], "by_temperature_w_per_m_k": {"100 K": 0.37, "150 K": 0.511, "200 K": 0.614, "250 K": 0.69, "300 K": 0.747, "400 K": 0.821, "500 K": 0.865, "600 K": 0.892}, "notes_on_the_results": {"cautions": ["In this cell, some interpolated modes away from Γ are imaginary, and are left out."]}}, "dielectric_response": {"method": "Perturbation theory in r²SCAN+rVV10 by our DFT code, on a shifted 2×2×2 mesh, with the ions' part from the harmonic modes at Γ. One soft mode can dominate that part in a cell.", "known_error": "These weren't themselves checked against measurements. In 356 oxide cells both constants were a median 2% above those of a method in VASP, whose static constant erred by about 25% against measured oxides. That one was 1.6 to 1.8 times too high for five of nine films with much La or Zr, and only 0.4 to 0.6 of the four highest measured constants, those of Nb₂O₅, SrTa₂O₆, LaLuO₃ and a bismuth borate.", "electronic_dielectric_constant": 4.73, "static_dielectric_constant": 23.5, "mean_born_charges_e": {"O": -2.58, "Ta": 6.41, "Ti": 5.2}}, "run_times": ["r²SCAN+rVV10 relaxation, perturbation theory with a field and Allen–Feldman sums in our DFT code (96 atoms): 554 s on 16 vCPUs (AMD EPYC)."]}